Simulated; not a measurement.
{"material": "amorphous Hf₇₆Zr₁₁Si₇Ti₆ oxide", "family": "amorphous high-κ oxides", "design": {"base": "Hf", "second": "Si", "second_percent": 7, "third": "Zr", "third_percent": 11, "fourth": "Ti", "fourth_percent": 6, "nitrogen": 0}, "nominal_atomic_percent": {"Hf": 25.33, "O": 66.67, "Si": 2.33, "Ti": 2.0, "Zr": 3.67}, "method": "One cell of this glass, which learned potentials quenched from the melt and DFT then relaxed. One cell's values scatter about the glass's. Springs kept the hot anions from pairing. So fast a quench leaves more disorder than a real glass has, and the composition may really crystallise or unmix. VASP then calculated the cells in r²SCAN+rVV10 at one k-point, without spin. A cell counts as relaxed if no force is over 0.15 eV/Å. A learned potential proposes how the ions follow a strain or a field, and directions in which it slides are pinned. That can leave one cell's modulus a fifth too high. The moduli are Voigt's averages, an upper bound. Neighbours are counted within 1.32 times the cation's usual distance to its three nearest anions, and their means are over the cations. The mean bond length averages each kind of bond's median. The formation energy is from the elements' crystals and molecules, whose runs had their own cutoff and k-meshes, with no correction. The electrons' responses are plain r²SCAN's. The spectrum is of independent electrons on a finer mesh, with the empty bands raised by HSE06's shift. Tauc's line is fitted where α is 30,000 to 200,000 per cm, and no gap is given where it ends well below the cells' lowest transitions. The index is at 633 nm, from ε∞ in a finite field, with that spectrum's dispersion.", "check_against_measurements": {"summary": "Against measurements on dense films and bulk glasses of oxides and oxynitrides, this method's mean error, and its root-mean-square error in a change, were: density 1% low and 5% (45 cases); Young's modulus 18% low and 21% (29 cases); index 1% high and 3% (34 cases); dielectric constant κ 3% low and 37% (76 cases); Tauc gap 13% low and 23% (31 cases, and 1 with no value). Over amorphous materials of all sorts, they were 1% high and 2% for 50 bond lengths, and 1% high and 13% for 53 coordination numbers. No formation energy or thermal conductivity was compared.", "properties": {"density": {"bar": "met", "least_change_taken_as_resolved": "12%"}, "Young's modulus": {"bar": "missed, with an error in a change of 21% (23% among films), against a bar of 11% and 64% for predicting no change", "least_change_taken_as_resolved": "26%"}, "refractive index": {"bar": "missed, with an error in a change of 4.1% among films, against a bar of 3.5% and 19% for predicting no change", "least_change_taken_as_resolved": "7%"}, "dielectric constant κ": {"bar": "missed, with an error in a change of 37% (45% among films), against a bar of 15% and 90% for predicting no change", "least_change_taken_as_resolved": "57%"}, "Tauc gap": {"bar": "missed, with an error in a change of 23%, against a bar of 9% and 39% for predicting no change", "least_change_taken_as_resolved": "26%"}, "mean bond length": {"bar": "missed, with an error in a change of 2.7% among films, against a bar of 2% and 22% for predicting no change", "least_change_taken_as_resolved": "4%"}, "mean coordination number": {"bar": "missed, with an error in a change of 13% (15% among films), against a bar of 10% and 69% for predicting no change", "least_change_taken_as_resolved": "17%"}}}, "atoms_in_the_cell": {"Hf": 25, "O": 66, "Si": 3, "Ti": 2, "Zr": 3}, "density_g_per_cm3": 8.467, "youngs_modulus_gpa": 177.376, "mean_coordination": 6.424, "mean_bond_length_angstrom": 2.082, "formation_energy_ev_per_atom": -3.656, "bulk_modulus_gpa": 152.744, "shear_modulus_gpa": 67.884, "failures": [], "structure_from_the_learned_potential": {"cubic_cell_side_angstrom": 10.563, "positions_angstrom": {"Hf": [[0.344, 2.509, 8.158], [4.855, 5.855, 8.363], [5.7, 6.696, 4.765], [5.566, 2.922, 2.773], [2.808, 4.518, 5.487], [5.7, 3.191, 6.53], [0.626, 2.474, 4.166], [4.505, 0.243, 1.114], [0.329, 4.974, 10.162], [0.138, 8.061, 9.142], [8.152, 5.735, 1.433], [8.261, 4.65, 4.846], [9.074, 7.8, 4.103], [2.777, 7.999, 0.412], [1.724, 9.05, 3.365], [7.94, 0.943, 6.411], [5.577, 9.01, 8.974], [8.522, 0.738, 9.643], [8.324, 9.149, 1.23], [6.284, 3.195, 9.711], [3.649, 0.968, 4.844], [8.903, 2.546, 1.89], [8.208, 5.73, 8.609], [0.409, 10.3, 6.101], [0.823, 0.352, 0.767]], "O": [[8.285, 9.586, 3.331], [1.677, 3.574, 9.196], [7.21, 4.054, 2.327], [7.122, 9.842, 10.117], [1.086, 8.8, 7.434], [7.887, 2.394, 0.047], [6.909, 7.426, 1.114], [2.452, 2.51, 5.193], [2.93, 9.682, 1.805], [2.653, 1.378, 0.576], [4.843, 2.939, 4.671], [8.789, 5.144, 6.721], [6.305, 10.116, 2.055], [7.338, 1.657, 3.014], [1.808, 0.992, 7.469], [7.623, 6.232, 3.597], [1.611, 9.381, 10.069], [1.547, 0.441, 4.41], [3.932, 5.671, 4.224], [4.721, 7.077, 6.494], [4.499, 0.086, 9.649], [0.334, 8.63, 4.777], [4.316, 2.444, 8.842], [9.932, 6.09, 4.808], [5.292, 2.199, 0.75], [4.093, 4.461, 7.016], [4.623, 4.643, 9.922], [4.419, 1.097, 3.023], [7.037, 1.774, 8.175], [9.672, 4.372, 1.168], [1.971, 7.324, 2.336], [1.953, 6.294, 6.157], [0.193, 6.118, 8.219], [6.961, 9.659, 7.489], [7.541, 2.766, 5.725], [9.282, 6.482, 10.214], [0.289, 9.614, 2.174], [0.34, 1.908, 2.273], [6.298, 4.901, 5.367], [7.265, 4.937, 10.319], [6.486, 4.454, 8.012], [1.565, 4.386, 3.791], [9.603, 3.912, 8.874], [6.576, 0.169, 4.955], [4.209, 6.541, 1.29], [1.317, 6.822, 10.283], [9.254, 7.476, 2.126], [6.459, 7.076, 8.658], [9.605, 9.401, 10.154], [4.61, 1.353, 6.595], [3.152, 9.28, 5.062], [4.125, 9.628, 7.555], [8.874, 7.745, 7.898], [0.747, 3.883, 6.424], [8.982, 0.553, 1.175], [7.423, 7.687, 5.62], [9.941, 1.409, 5.478], [10.53, 1.523, 9.929], [4.845, 8.732, 0.505], [3.998, 3.891, 2.034], [5.328, 7.883, 3.198], [8.986, 9.585, 6.015], [9.524, 0.786, 7.802], [1.84, 4.541, 0.917], [9.418, 3.417, 3.774], [3.75, 7.49, 8.992]], "Si": [[7.986, 8.581, 6.856], [7.037, 0.096, 3.419], [5.384, 7.612, 1.619]], "Ti": [[3.637, 0.886, 8.13], [0.158, 5.614, 6.482]], "Zr": [[3.001, 8.162, 6.734], [2.728, 5.43, 2.513], [3.247, 3.267, 0.089]]}}, "structure_relaxed_by_dft": {"cubic_cell_side_angstrom": 10.541, "positions_angstrom": {"Hf": [[0.335, 2.501, 8.122], [4.843, 5.841, 8.343], [5.687, 6.679, 4.752], [5.546, 2.919, 2.772], [2.795, 4.502, 5.477], [5.672, 3.178, 6.53], [0.63, 2.461, 4.154], [4.494, 0.25, 1.111], [0.328, 4.953, 10.137], [0.135, 8.04, 9.124], [8.138, 5.724, 1.438], [8.226, 4.625, 4.832], [9.053, 7.784, 4.107], [2.765, 7.982, 0.405], [1.713, 9.038, 3.344], [7.937, 0.946, 6.392], [5.579, 8.989, 8.96], [8.495, 0.734, 9.616], [8.34, 9.125, 1.233], [6.285, 3.188, 9.697], [3.632, 0.962, 4.838], [8.891, 2.536, 1.885], [8.185, 5.716, 8.591], [0.422, 10.27, 6.091], [0.811, 0.354, 0.755]], "O": [[8.278, 9.566, 3.324], [1.672, 3.557, 9.164], [7.196, 4.05, 2.349], [7.123, 9.806, 10.104], [1.065, 8.771, 7.413], [7.874, 2.393, 0.06], [6.902, 7.414, 1.111], [2.433, 2.498, 5.209], [2.908, 9.67, 1.786], [2.651, 1.369, 0.536], [4.812, 2.927, 4.672], [8.757, 5.143, 6.706], [6.288, 10.091, 2.048], [7.321, 1.653, 3.006], [1.808, 0.983, 7.448], [7.591, 6.222, 3.592], [1.615, 9.355, 10.029], [1.538, 0.445, 4.373], [3.914, 5.667, 4.218], [4.714, 7.06, 6.485], [4.549, 0.121, 9.623], [0.335, 8.602, 4.758], [4.347, 2.451, 8.793], [9.899, 6.068, 4.796], [5.28, 2.204, 0.75], [4.076, 4.45, 7.007], [4.614, 4.637, 9.905], [4.399, 1.1, 3.012], [7.043, 1.772, 8.164], [9.65, 4.358, 1.162], [1.96, 7.312, 2.32], [1.948, 6.28, 6.15], [0.191, 6.093, 8.21], [6.957, 9.65, 7.485], [7.522, 2.767, 5.72], [9.264, 6.472, 10.195], [0.265, 9.58, 2.152], [0.346, 1.895, 2.256], [6.268, 4.882, 5.357], [7.245, 4.931, 10.304], [6.476, 4.452, 7.995], [1.562, 4.366, 3.785], [9.57, 3.898, 8.843], [6.566, 0.167, 4.949], [4.201, 6.532, 1.29], [1.316, 6.799, 10.254], [9.243, 7.446, 2.132], [6.447, 7.068, 8.642], [9.601, 9.402, 10.128], [4.608, 1.33, 6.58], [3.122, 9.283, 5.074], [4.112, 9.604, 7.56], [8.867, 7.727, 7.883], [0.729, 3.873, 6.402], [8.97, 0.554, 1.171], [7.402, 7.666, 5.617], [9.926, 1.408, 5.485], [10.5, 1.534, 9.905], [4.832, 8.723, 0.494], [3.982, 3.882, 2.032], [5.312, 7.886, 3.195], [8.974, 9.56, 5.993], [9.514, 0.765, 7.788], [1.832, 4.528, 0.912], [9.403, 3.401, 3.768], [3.731, 7.466, 8.969]], "Si": [[7.973, 8.566, 6.844], [7.023, 0.091, 3.407], [5.378, 7.61, 1.613]], "Ti": [[3.643, 0.882, 8.124], [0.144, 5.602, 6.47]], "Zr": [[2.991, 8.135, 6.734], [2.717, 5.422, 2.508], [3.24, 3.268, 0.08]]}}, "run_times": ["melt and quench on the learned potential PET-MAD-S 1.6 (with VASP's single points, to correct its pressure), 6 runs (99 to 102 atoms): 6,483 to 7,945 s each on 4 vCPUs (AMD EPYC).", "r²SCAN+rVV10 relaxation in VASP, 6 runs (99 to 102 atoms): 347 to 5,241 s each on 16 vCPUs (AMD EPYC, Intel Xeon).", "r²SCAN response to a field in VASP, 4 runs (99 to 102 atoms): 1,758 to 2,699 s each on 16 vCPUs (AMD EPYC).", "r²SCAN+rVV10 force constants in VASP, 4 runs (99 to 102 atoms): 718 to 1,250 s each on 16 vCPUs (AMD EPYC, Intel Xeon).", "r²SCAN+rVV10 elastic constants in VASP, 6 runs (99 to 102 atoms): 1,167 to 1,850 s each on 16 vCPUs (AMD EPYC, Intel Xeon).", "HSE06 levels in VASP, 4 runs (99 to 102 atoms): 203 to 352 s each on 16 vCPUs (AMD EPYC, Intel Xeon).", "r²SCAN optical spectrum in VASP, 4 runs (99 to 102 atoms): 822 to 1,196 s each on 16 vCPUs (AMD EPYC, Intel Xeon)."]}